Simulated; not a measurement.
{"formula": "CsBiHgCl6", "space_group": "P312", "property": "spin–orbit splittings at the band edges", "method": {"name": "r²SCAN with spin–orbit coupling", "program": "dft", "known_error": "In our tests on 11 semiconductors with no atom heavier than tellurium, r²SCAN's split-off energies were typically 5% under the measured ones (in Carrier and Wei, arXiv:cond-mat/0403409), while its gaps are usually too narrow, and its spin splittings have had only one test against measurement (Sakano et al., arXiv:1205.3005)."}, "notes": ["The bands, and so the gap, were made self-consistent with spin–orbit coupling, with no atom moved.", "Coordinates of k are in the reciprocal axes of the conventional cell."], "caution": "The crystal's structure or ground state is in some doubt; see the notes after the results.", "values": {"r²SCAN_gap_without_the_coupling_eV": 3.41, "r²SCAN_gap_with_the_coupling_eV": 3.32, "valence_top_at": "H", "conduction_bottom_at": "near k = (0.33, 0.33, 0.25)", "valence_spin_splitting_meV": 3, "conduction_spin_splitting_meV": 250}, "structure": {"cell": {"a": 7.022, "c": 7.468}, "sites": [["Cs", "1a", 0, 0, 0], ["Bi", "1d", "1/3", "2/3", 0.5], ["Hg", "1f", "2/3", "1/3", 0.5], ["Cl", "6l", 0.3813, 0.0045, 0.7103]], "relaxed_in": "r²SCAN+rVV10", "starting_structure": "a calculated one from the Alexandria database"}, "ground_state": {"method": "r²SCAN+rVV10", "program": "dft", "energy_above_hull_meV_per_atom": 53, "magnetic_order": "none"}, "notes_on_the_results": {"notes": ["Without the coupling, neither edge is a threefold level that lies clear of the other bands, so no split-off energy is given.", "Spins at the valence edge: the band's two branches lie 3.2 meV apart. The edge is a valley away from the k-points at which time reversal makes them meet, so it has no linear coefficient.", "Spins at the conduction edge: the band's two branches lie 254 meV apart, with their spins along [0 0 1]. The edge is a valley away from the k-points at which time reversal makes them meet, so it has no linear coefficient.", "The remaining notes are on the crystal's structure and ground state.", "Spin–orbit coupling narrows the gap in r²SCAN+rVV10 little, if at all. In our tests on such compounds of Pb, Bi or Po, that gap was typically 20 to 30% narrower than HSE06's, which may itself be too wide."]}, "run_times": {"this_property": ["r²SCAN single point, 2 runs (9 atoms): 10 s (48 k-points) and 23 s (150 k-points) on 4 vCPUs.", "r²SCAN single point with band energies, 2 runs (9 atoms, 48 k-points): 16 s (bands at 22 k-points) and 26 s (bands at 34 k-points) on 4 vCPUs (Intel Xeon).", "r²SCAN+SOC single point with band energies (9 atoms, 48 k-points, with a search for the band edges over many further k-points): 48 s on 16 vCPUs (Intel Xeon).", "Together these used 18 vCPU-minutes."]}}